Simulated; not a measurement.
{"formula": "Cs2KInH6", "space_group": "Fm-3m", "property": "Bader charges", "method": {"name": "r²SCAN, with Bader's analysis of the density", "program": "our DFT code", "known_error": "In our tests on over 100 crystals, our DFT code's and VASP's mean charges of an element differed by 0.01 e in the median, and by about 0.3 e at most, in perchlorates, where our DFT code's match a calculation with all the electrons."}, "notes": ["A Bader charge is not an oxidation state: in a salt it's usually smaller, and in an alloy it also counts how the atoms share the space.", "Our own script averages the atoms' charges, and gives any maximum of the density on a bond between two like atoms of a non-metal or metalloid to those atoms.", "The remaining notes are on the crystal's structure and ground state.", "The gap in r²SCAN is typically 20 to 30% too narrow, by our tests."], "structure": {"cell": {"a": 9.163}, "sites": [["Cs", "8c", 0.25, 0.25, 0.25], ["K", "4a", 0, 0, 0], ["In", "4b", 0.5, 0.5, 0.5], ["H", "24e", 0.2859, 0, 0]], "relaxed_in": "r²SCAN", "starting_structure": "a calculated one from the Alexandria database"}, "values": {"mean_charges_e": {"Cs": 0.78, "K": 0.78, "In": 1.22, "H": -0.59}, "mean_basin_volumes_Å3": {"Cs": 37.5, "K": 21.2, "In": 17.4, "H": 13.1}}, "ground_state": {"method": "r²SCAN", "program": "our DFT code", "energy_above_hull_meV_per_atom": 0, "magnetic_order": "none"}, "run_times": {"this_property": ["Our DFT code, r²SCAN single point with Bader charges (10 atoms, 6×6×6 k-mesh): 7 s on 4 vCPUs (Intel Xeon)."]}}